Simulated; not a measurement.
{"material": "amorphous Ge₁₄P₉Te₅₀S₂₇", "family": "selector and phase-change alloys", "design": {"base": "Te", "second": "Ge", "second_percent": 14, "third": "S", "third_percent": 27, "fourth": "P", "fourth_percent": 9}, "nominal_atomic_percent": {"Ge": 14.0, "P": 9.0, "S": 27.0, "Te": 50.0}, "method": "One cell of this glass, which learned potentials quenched from the melt and DFT then relaxed. One cell's values scatter about the glass's. The melts were cooled under a load, which was chosen to bring six trial glasses near their measured densities. So fast a quench leaves more disorder than a real glass has, and the composition may really crystallise or unmix. VASP then calculated the cells in r²SCAN+rVV10 at one k-point, without spin. A cell counts as relaxed if no force is over 0.15 eV/Å. A learned potential proposes how the ions follow a strain or a field, and directions in which it slides are pinned. That can leave one cell's modulus a fifth too high. The moduli are Voigt's averages, an upper bound. Neighbours are counted within 0.4 Å of the sum of their covalent radii but not across four-membered rings, and their means are over the atoms. The mean bond length averages each kind of bond's median. The formation energy is from the elements' crystals and molecules, whose runs had their own cutoff and k-meshes, with no correction. The electrons' responses are plain r²SCAN's. The spectrum is of independent electrons on a finer mesh, with the empty bands raised by HSE06's shift. Tauc's line is fitted where α is 100,000 to 400,000 per cm. The index is at 1550 nm, from that spectrum alone. The index leaves out the defects' absorption, below the Tauc gap or under 0.25 eV in r²SCAN. A nearly gapless cell's index can be a fifth from the others'.", "check_against_measurements": {"summary": "Against measurements on chalcogenide films and glasses, this method's mean error, and its root-mean-square error in a change, were: density 3% low and 4% (32 cases, and 1 with no value); Young's modulus 14% low and 20% (32 cases); index 7% high and 11% (18 cases); dielectric constant κ 4% high and 24% (8 cases, and 2 with no value); Tauc gap 22% low and 29% (27 cases). Over amorphous materials of all sorts, they were 1% high and 2% for 50 bond lengths, and 1% high and 13% for 53 coordination numbers. Between like materials the Tauc gap did no better than predicting no change. There were too few cases to judge dielectric constant κ. No formation energy or thermal conductivity was compared.", "properties": {"density": {"bar": "met", "least_change_taken_as_resolved": "10%"}, "Young's modulus": {"bar": "missed, with an error in a change of 20%, against a bar of 13% and 44% for predicting no change", "least_change_taken_as_resolved": "22%"}, "refractive index": {"bar": "missed, with an error in a change of 11%, against a bar of 3.5% and 22% for predicting no change", "least_change_taken_as_resolved": "13%"}, "mean bond length": {"bar": "missed, with an error in a change of 2.7% among films, against a bar of 2% and 22% for predicting no change", "least_change_taken_as_resolved": "4%"}, "mean coordination number": {"bar": "missed, with an error in a change of 13% (15% among films), against a bar of 10% and 69% for predicting no change", "least_change_taken_as_resolved": "17%"}}, "failed": {"Tauc gap, between like materials": "an error in a change of 29%, against a bar of 9% and 24% for predicting no change"}}, "atoms_in_the_cell": {"Ge": 14, "P": 10, "S": 27, "Te": 51}, "density_g_per_cm3": 4.458, "youngs_modulus_gpa": 16.97, "mean_coordination": 2.431, "mean_bond_length_angstrom": 2.494, "formation_energy_ev_per_atom": -0.024, "bulk_modulus_gpa": 15.048, "shear_modulus_gpa": 6.467, "failures": [], "structure_from_the_learned_potential": {"cubic_cell_side_angstrom": 14.718, "positions_angstrom": {"Ge": [[8.972, 8.131, 12.555], [2.605, 3.801, 6.748], [11.54, 5.547, 6.939], [12.694, 13.961, 1.788], [6.989, 8.235, 8.909], [1.686, 5.932, 9.407], [12.206, 14.522, 10.423], [12.096, 2.518, 5.209], [3.644, 8.709, 9.863], [12.489, 8.238, 5.056], [11.431, 5.395, 3.556], [12.153, 11.103, 3.805], [11.118, 0.532, 13.632], [2.265, 12.698, 6.857]], "P": [[0.693, 2.63, 10.957], [9.801, 6.809, 9.596], [0.25, 0.438, 6.038], [10.295, 12.212, 11.836], [12.431, 11.704, 12.27], [7.588, 7.658, 2.231], [2.661, 2.56, 10.015], [14.016, 13.899, 7.675], [13.173, 0.436, 4.755], [8.446, 5.637, 1.72]], "S": [[13.085, 3.956, 6.638], [10.514, 6.126, 1.649], [7.731, 6.307, 9.864], [1.779, 5.815, 7.179], [13.256, 11.799, 1.975], [14.067, 0.7, 2.875], [13.108, 14.49, 14.389], [10.347, 13.354, 10.05], [4.187, 13.631, 7.154], [1.139, 13.526, 5.064], [13.674, 13.149, 11.325], [3.404, 10.902, 10.034], [13.329, 6.509, 3.915], [13.158, 0.831, 8.685], [4.9, 7.942, 8.159], [10.565, 4.947, 8.851], [12.403, 7.593, 7.208], [1.501, 8.158, 9.503], [1.833, 2.206, 8.108], [13.773, 10.05, 4.978], [10.644, 6.727, 11.568], [11.685, 1.548, 11.706], [12.795, 12.431, 7.336], [1.019, 13.278, 8.686], [10.021, 5.63, 5.263], [12.016, 3.324, 3.135], [9.738, 13.471, 13.447]], "Te": [[5.112, 3.322, 13.141], [5.237, 3.869, 6.795], [9.877, 10.69, 7.683], [4.04, 5.184, 0.407], [0.142, 5.288, 1.19], [8.017, 5.843, 13.889], [6.709, 13.272, 1.807], [10.231, 14.26, 2.454], [5.884, 7.89, 0.39], [5.925, 1.937, 0.726], [5.923, 1.443, 8.092], [7.498, 1.59, 12.095], [8.107, 2.585, 4.098], [6.761, 0.131, 4.222], [5.578, 11.781, 8.848], [10.518, 9.085, 3.626], [12.78, 8.125, 14.657], [3.5, 0.856, 1.61], [2.508, 10.184, 6.177], [13.74, 3.489, 14.201], [3.431, 11.138, 3.752], [4.046, 1.614, 4.211], [10.643, 12.977, 4.858], [3.848, 4.938, 10.516], [9.758, 1.845, 6.181], [7.77, 11.155, 3.271], [14.344, 4.854, 10.515], [1.881, 6.606, 14.118], [7.313, 10.235, 10.522], [1.537, 2.701, 13.32], [8.171, 2.177, 9.488], [2.45, 9.065, 2.011], [10.251, 4.347, 13.008], [2.341, 14.191, 13.402], [6.284, 7.417, 4.354], [3.978, 14.354, 11.208], [1.997, 7.126, 3.823], [9.92, 2.295, 0.334], [4.937, 10.819, 12.683], [10.471, 9.535, 14.272], [8.013, 12.808, 7.291], [4.402, 7.492, 12.015], [4.311, 5.496, 4.055], [14.289, 8.646, 12.336], [7.029, 10.542, 14.529], [1.69, 3.335, 4.388], [2.746, 11.47, 14.269], [6.416, 13.699, 12.294], [12.44, 9.746, 10.695], [8.441, 8.61, 6.739], [6.207, 11.57, 5.448]]}}, "structure_relaxed_by_dft": {"cubic_cell_side_angstrom": 14.798, "positions_angstrom": {"Ge": [[9.038, 8.219, 12.608], [2.431, 3.964, 6.721], [11.728, 5.48, 6.959], [12.593, 14.071, 1.64], [7.151, 8.146, 9.053], [1.652, 6.002, 9.511], [12.251, 14.585, 10.384], [12.206, 2.408, 5.21], [3.853, 8.653, 9.941], [12.551, 8.208, 4.967], [11.487, 5.315, 3.581], [12.16, 11.061, 3.628], [11.159, 0.539, 13.534], [2.306, 12.804, 6.856]], "P": [[0.469, 2.735, 10.969], [9.955, 6.711, 9.677], [0.19, 0.283, 5.935], [10.328, 12.266, 11.81], [12.454, 11.748, 12.282], [7.622, 7.674, 2.233], [2.399, 2.508, 9.939], [14.014, 13.914, 7.603], [13.168, 0.263, 4.686], [8.474, 5.657, 1.717]], "S": [[13.271, 3.88, 6.571], [10.543, 6.119, 1.711], [7.925, 6.199, 10.002], [1.579, 5.948, 7.254], [13.024, 11.85, 1.712], [14.089, 0.521, 2.828], [13.156, 14.639, 14.359], [10.377, 13.407, 10.052], [4.095, 13.877, 7.342], [1.123, 13.455, 5.01], [13.683, 13.187, 11.333], [3.611, 10.885, 9.973], [13.39, 6.459, 3.81], [13.216, 0.798, 8.62], [5.094, 7.928, 8.186], [10.754, 4.9, 8.918], [12.621, 7.535, 7.135], [1.655, 8.231, 9.73], [1.699, 2.247, 7.958], [13.818, 10.054, 4.797], [10.82, 6.753, 11.662], [11.698, 1.568, 11.617], [12.699, 12.538, 7.187], [0.891, 13.242, 8.629], [10.14, 5.549, 5.343], [11.976, 3.213, 3.137], [9.806, 13.542, 13.417]], "Te": [[5.23, 3.43, 13.26], [5.062, 4.036, 6.701], [10.261, 10.431, 7.898], [3.992, 5.227, 0.355], [0.156, 5.777, 0.786], [8.079, 5.9, 13.963], [6.552, 13.642, 2.64], [10.232, 0.003, 2.386], [5.93, 7.968, 0.414], [6.089, 2.068, 0.712], [5.633, 1.655, 8.21], [7.527, 1.558, 12.109], [8.116, 2.491, 4.578], [6.528, 0.268, 5.079], [5.735, 11.813, 8.988], [10.488, 9.065, 3.608], [12.652, 7.957, 14.715], [3.8, 0.756, 1.644], [2.721, 10.291, 6.252], [14.127, 3.264, 14.64], [3.901, 11.235, 3.95], [3.991, 1.921, 4.169], [10.542, 12.981, 4.639], [3.726, 4.689, 10.394], [10.002, 1.739, 6.439], [8.21, 11.528, 3.534], [14.291, 4.998, 10.526], [2.083, 6.678, 13.706], [7.424, 10.127, 10.689], [1.636, 2.878, 13.219], [8.048, 2.068, 9.473], [2.588, 9.488, 2.123], [10.466, 4.579, 13.079], [2.238, 14.399, 13.389], [6.408, 7.396, 4.379], [3.913, 14.456, 11.229], [2.072, 7.518, 3.88], [10.014, 2.247, 0.244], [4.791, 10.968, 13.032], [10.395, 9.646, 14.357], [8.423, 12.627, 7.504], [4.731, 7.333, 11.941], [4.217, 5.696, 3.983], [14.413, 8.929, 12.794], [6.669, 10.8, 0.281], [1.606, 3.589, 4.269], [2.263, 11.561, 13.908], [6.329, 13.785, 12.377], [12.664, 9.716, 10.81], [8.708, 8.476, 6.947], [6.534, 11.284, 6.097]]}}, "run_times": ["melt and quench on a learned NEP in LAMMPS, and an anneal on PET-MAD-S 1.6, 6 runs (98 to 102 atoms): 640 to 692 s each on 4 vCPUs (Intel Xeon).", "r²SCAN+rVV10 relaxation in VASP, 6 runs (98 to 102 atoms): 961 to 2,237 s each on 16 vCPUs (AMD EPYC, Intel Xeon).", "r²SCAN response to a field in VASP, 3 runs (98 to 102 atoms): 2,964 to 3,318 s each on 16 vCPUs (AMD EPYC).", "r²SCAN+rVV10 force constants in VASP, 3 runs (98 to 102 atoms): 837 to 1,898 s each on 16 vCPUs (AMD EPYC).", "r²SCAN+rVV10 elastic constants in VASP, 6 runs (98 to 102 atoms): 1,102 to 1,830 s each on 16 vCPUs (AMD EPYC, Intel Xeon).", "HSE06 levels in VASP, 4 runs (98 to 102 atoms): 146 to 364 s each on 16 vCPUs (AMD EPYC, Intel Xeon).", "r²SCAN optical spectrum in VASP, 4 runs (98 to 102 atoms): 619 to 837 s each on 16 vCPUs (AMD EPYC, Intel Xeon).", "r²SCAN response to a field in VASP, with no result: 105 s on 16 vCPUs (AMD EPYC)."]}